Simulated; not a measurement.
{"formula": "Na2LiPt2O6", "space_group": "C2/m", "property": "band gap", "method": {"name": "HSE06, without phonons or spin–orbit coupling", "program": "dft", "known_error": "We have no test on such magnets, and in our tests on 44 magnetic insulators of 3d metals HSE06 missed the measured gap by 0.7 eV on average."}, "notes": ["HSE06 with spin–orbit coupling isn't set up here for magnets.", "Spin–orbit coupling, which is left out, may change this gap.", "Coordinates of k are in the reciprocal axes of the conventional cell.", "The remaining notes are on the crystal's structure and ground state.", "Without a U, r²SCAN can turn an insulating oxide or halide with moments into a metal.", "r²SCAN can give a metal moments that are too large, or that the real one lacks, and can choose the wrong order."], "caution": "Some of these results are doubtful; see the notes after them.", "structure": {"cell": {"a": 5.19, "b": 9.286, "c": 5.573, "beta": 106.67}, "sites": [["Na", "4g", 0, 0.1578, 0], ["Li", "2c", 0, 0, 0.5], ["Pt", "4h", 0, 0.3365, 0.5], ["O", "4i", 0.2862, 0, 0.3037], ["O", "8j", 0.2332, 0.1794, 0.697]], "relaxed_in": "r²SCAN", "starting_structure": "a calculated one from the Alexandria database"}, "values": {"band_gap_eV": 0.24, "gap_type": "direct", "valence_top_at": "zone-boundary point k = (0.5, 0.5, −0.5)", "conduction_bottom_at": "zone-boundary point k = (0.5, 0.5, −0.5)", "least_direct_gap_eV": 0.24, "band_gap_with_spin_orbit_eV": null, "sizes_of_the_largest_moments_within_atomic_spheres_μB": {"O": 0.17, "Pt": 0.17}}, "ground_state": {"method": "r²SCAN", "program": "dft", "energy_above_hull_meV_per_atom": 26, "band_gap_eV": 0.0, "band_gap_with_spin_orbit_eV": 0.0, "magnetic_order": "ferromagnetic", "kind_of_order_is_decided_in_this_method": false}, "notes_on_the_results": {"notes": ["Both edges belong to the minority spin.", "The valence bands are as high at the zone-boundary point k = (0.5, 0.5, 0), to within 0.01 eV.", "HSE06 can hold up moments and open a false gap in a compound of a 4d or 5d metal that is really a metal, as many ruthenates and molybdates are.", "The remaining notes are on the crystal's structure and ground state.", "The magnetic order is undecided, since the lowest states are too close to rank with confidence.", "The ground state's Fermi level lies about 0.5 eV below a gap of about 2.0 eV, with 1 hole between them for every 11 atoms.", "The moments vanish in a run with spin–orbit coupling, so the magnetic order that is given may exist only without it."]}, "run_times": {"this_property": ["HSE06 single point with band energies, 2 runs (11 atoms, 135 k-points, spin-polarised): 33 s (bands at 15 k-points) and 86 s (bands at 7 k-points) on 16 vCPUs.", "PBEsol+U single point (11 atoms, 3×3×3 k-mesh, spin-polarised): 9 s on 4 vCPUs (Intel Xeon).", "HSE06 single point (11 atoms, 135 k-points, spin-polarised): 70 s on 16 vCPUs (Intel Xeon).", "Together these used 51 vCPU-minutes."]}}